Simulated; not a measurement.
{"formula": "LiBaB9O15", "space_group": "R-3c", "property": "relaxed structure and ground state", "method": {"name": "r²SCAN+rVV10", "program": "dft", "in_general": "The crystal is relaxed with density functional theory in a plane-wave PAW code, using r²SCAN+rVV10, with spin. That is r²SCAN, a meta-GGA functional, with the nonlocal rVV10 term for dispersion forces. DFT starts from a learned potential's guess (PET-MAD or PET-OMat) where that lies near the starting structure, and from the starting structure too where the guess goes far. A few collinear magnetic orders are tried wherever a moment survives, and the relaxation keeps the starting symmetry unless such an order lowers it. All this is at 0 K, for perfectly ordered crystals, without zero-point energy, spin–orbit coupling or a Hubbard U."}, "structure": {"cell": {"a": 10.949, "c": 17.022}, "sites": [["Li", "6a", 0, 0, 0.25], ["Ba", "6b", 0, 0, 0], ["B", "18e", 0.4311, 0, 0.25], ["B", "36f", 0.064, 0.2675, 0.1882], ["O", "18e", 0.1717, 0, 0.25], ["O", "36f", 0.015, 0.2692, 0.9733], ["O", "36f", 0.1077, 0.5518, 0.7927]], "relaxed_in": "r²SCAN+rVV10", "starting_structure": "a measured one from the Crystallography Open Database", "before_relaxation": {"space_group": "R-3c", "cell": {"a": 10.964, "c": 17.033}, "sites": [["Li", "6a", 0, 0, 0.25], ["Ba", "6b", 0, 0, 0], ["B", "18e", 0.4306, 0, 0.25], ["B", "36f", 0.0646, 0.268, 0.1887], ["O", "18e", 0.1716, 0, 0.25], ["O", "36f", 0.016, 0.2688, 0.9725], ["O", "36f", 0.1067, 0.5514, 0.7933]]}}, "values": {"volume_Å3_per_atom": 11.33, "density_g_per_cm3": 2.71, "formation_energy_eV_per_atom": -2.727, "cohesive_energy_eV_per_atom": 6.7, "band_gap_eV": 6.1, "least_direct_gap_eV": 6.1, "magnetic_order": "none"}, "measured": ["The calculation began from the structure of COD 4336051 (Wu et al., Inorganic Chemistry, 2013, doi:10.1021/ic4015465)."], "notes_on_the_results": {"notes": ["Relaxed LiBaB₉O₁₅: space group R-3c, 52 atoms in the primitive cell, 11.33 Å³ per atom, 2.71 g/cm³", "Neighbours: Li has 3 O at 1.88 Å [LiO₃ trigonal plane]. Ba has 12 O (6 at 2.90 and 6 at 3.03 Å). B1 has 4 O (2 at 1.46 and 2 at 1.48 Å). B2 has 3 O (2 at 1.35 and 1 at 1.40 Å). O1 has 2 B at 1.40 Å (120° apart) and 1 Li at 1.88 Å. O2 and O3 have 2 B at 1.35 to 1.48 Å (118 to 122° apart) and 1 Ba at 2.90 to 3.03 Å.", "Formation energy: −2.727 eV per atom, from bcc Li (space group Im-3m), bcc Ba (space group Im-3m), α-rhombohedral B (space group R-3m) and O₂ molecules.", "Magnetism: no moments survive from a start with parallel spins.", "Band gap (r²SCAN+rVV10): 6.10 eV, direct, at Γ."]}, "run_times": {"this_calculation": ["The learned potential PET-MAD, first guess at the structure, which DFT may not use (52 atoms): 15 s on 4 vCPUs (AMD EPYC).", "r²SCAN+rVV10 single point, 2 runs (52 atoms): 9 s (80 k-points) and 16 s (3×3×3 k-mesh, spin-polarised) on 16 vCPUs.", "r²SCAN+rVV10 relaxation (52 atoms, 3×3×3 k-mesh, 7 steps): 14 s on 16 vCPUs (AMD EPYC).", "r²SCAN+rVV10 single point with band energies, 2 runs (52 atoms, 3×3×3 k-mesh): 7 s (bands at 3 k-points) and 13 s (bands at 27 k-points) on 16 vCPUs (AMD EPYC).", "Together these used 17 vCPU-minutes."]}}